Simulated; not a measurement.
{"formula": "LiMnPO4", "space_group": "Pnma", "property": "lattice thermal conductivity", "of": {"temperature_K": 300}, "method": {"name": "the phonons' Boltzmann equation with three-phonon, four-phonon and isotope scattering but none by spins, and wave-like tunnelling between branches, on forces from r²SCAN+U", "program": "The DFT code, phono3py 4.13 and FourPhonon 1.3, with our own scripts for the force constants", "known_error": "In our tests near 300 K, some in PBEsol, crystals that were too anharmonic for this method or had imaginary modes came out at 0.3 to 4 times the measured value."}, "notes": ["The forces are those of the antiferromagnetic state that was calculated, at 0 K. Heat that the spins carry is left out, and so is their scattering of phonons. That scattering would lower the lattice's part, above all where the spins are disordered. In our test at 300 K, MnF₂, MnO and MnTe, and NiO and Fe₂O₃ with a U, came out at 0.7 to 1.4 times their measured conductivities, but Cr₂O₃ at 3.4 times.", "An element's sites are numbered in the order in which the structure lists them.", "Wavevectors q are in the reciprocal axes of the conventional cell.", "The remaining notes are on the crystal's structure and ground state.", "In our tests on oxides of divalent Mn or Ni, the gap in r²SCAN with a U was mostly too narrow, by up to 1.8 eV.", "r²SCAN+U can choose the wrong magnetic order, or give one to a crystal that really has none."], "caution": "Some of these results are doubtful; see the notes after them.", "values": {"conductivity_W_per_m_K": null}, "structure": {"cell": {"a": 10.44, "b": 6.105, "c": 4.728}, "sites": [["Li", "4a", 0, 0, 0], ["Mn", "4c", 0.2192, 0.25, 0.47], ["P", "4c", 0.4091, 0.25, 0.9087], ["O", "4c", 0.046, 0.25, 0.7141], ["O", "4c", 0.4054, 0.25, 0.2311], ["O", "8d", 0.1603, 0.549, 0.2762]], "relaxed_in": "r²SCAN+U (U = 1.7 eV on Mn)", "starting_structure": "a measured one from the Crystallography Open Database"}, "ground_state": {"method": "r²SCAN+U", "program": "dft", "energy_above_hull_meV_per_atom": 0, "magnetic_order": "antiferromagnetic"}, "notes_on_the_results": {"notes": ["The conductivity isn't settled, since the calculation gives its phonons a mean width of 11.8% of their frequencies, which is too wide for the method, whose limit is 8%. That width may be the method's error, since the crystal has stiff bonds, with phonons up to 1160 cm⁻¹, and where such bonds swing, as in a molecular ion, this method can overstate four-phonon scattering. Without four-phonon scattering, whose calculated rates are unsure once they are so high, the mean width would be 4.7%. The fitted force constants give no imaginary phonon.", "The solution itself came to 1.77 W/(m K), as a mean over directions. That and the figures below may be far off, and count as no values. In our tests, crystals that were too anharmonic mostly came out at 0.4 to 0.9 times their measured conductivities, but CuI at 4 times. The force constants were fitted to the forces in 50 randomly displaced supercells, with Born charges found by perturbation theory with PBEsol+U, on the crystal as relaxed in that, with a U of 3.9 eV on Mn.", "By direction, the solution came to 1.47 W/(m K) along a, 2.16 along b and 1.67 along c.", "The heat capacity is 2.66 MJ/(m³ K). In displacements as large as classical thermal motion's, the cubic forces are 14% of the harmonic ones. The strongest bonds set that figure, which says little of a loosely held atom. Over all the modes, most of which carry little heat, the phonons' widths are on average 11.8% of their frequencies, and would be 4.7% without four-phonon scattering. Four-phonon collisions make 21% of the scattering of those that carry the heat.", "Half of the heat is carried by phonons below 65 cm⁻¹, and nine tenths below 317, in a spectrum that reaches 1160 and whose widest gap runs from 637 to 934. Half is carried by free paths of over 11 nm, in modes that hold 0.62% of the heat capacity. Half is carried by phonons that are faster than 3.3 km/s, and half by those that live longer than 2.6 ps. These medians follow whichever modes still carry the heat, so more scattering can raise them.", "By frequency, in steps of 200 cm⁻¹ from zero, the shares of the heat are 85, 6, 2, 1, 2 and 5%. By branch, counted from the lowest at each wavevector, the first 6 carry 21, 33, 17, 4, 5 and 1%, and the other 78 together 19%.", "These are the 8 modes with the largest shares of the heat on this mesh of 189 wavevectors, each with its number of equivalent wavevectors, its frequency, speed and lifetime, and their joint share: branch 3 at q = (0, 1/7, 0), ×2, 54 cm⁻¹, 6.7 km/s, 7.6 ps, 6.0%; branch 2 at q = (0, 1/7, 1/9), ×4, 45 cm⁻¹, 4.0 km/s, 11 ps, 5.8%; branch 2 at q = (0, 1/7, 0), ×2, 29 cm⁻¹, 3.6 km/s, 18 ps, 4.3%; branch 2 at q = (1/3, 1/7, 1/9), ×8, 58 cm⁻¹, 3.5 km/s, 4.1 ps, 3.5%; branch 2 at q = (1/3, 0, 1/9), ×4, 50 cm⁻¹, 3.5 km/s, 6.7 ps, 3.5%; branch 1 at q = (1/3, 1/7, 0), ×4, 45 cm⁻¹, 3.2 km/s, 7.8 ps, 3.4%; branch 1 at q = (1/3, 0, 0), ×2, 37 cm⁻¹, 3.4 km/s, 10.0 ps, 3.2%; branch 3 at q = (0, 0, 1/9), ×2, 54 cm⁻¹, 6.6 km/s, 4.0 ps, 3.1%. The modes nearest Γ also stand for the longer waves that the mesh misses, so their shares, and those of the lowest frequencies, depend on the mesh. The four-phonon rates are sampled at random, so the lifetime and share of a mode that is scattered mostly that way can be far off.", "It would be 31% higher without four-phonon scattering, 1% higher with one isotope of each element, and the same by relaxation times. Tunnelling between modes gives 29% of it, or 0.52 W/(m K), which is left out of the shares of the heat above. Our own correction for the longest sound waves, which phono3py's mesh samples poorly, gives 13% of the conductivity. In grains of 100 nm, whose walls scatter every phonon, it is 1.58 W/(m K), or 89% as much. That includes 0.52 W/(m K) of tunnelling, which was calculated again with the walls' scattering added to the modes' widths. Of the heat in those grains, tunnelling aside, half is carried below 70 cm⁻¹ and nine tenths below 458, and the lowest three branches carry 67%. With tunnelling, the conductivity within such a grain is 1.33 W/(m K) along a, 1.89 along b and 1.51 along c. Tunnelling isn't calculated again for the mean values without four-phonon scattering and with one isotope of each element, but is held at 0.52 W/(m K).", "By the fitted force constants, the lowest optical mode at Γ is 88 cm⁻¹, moving the atoms mostly along b, with 45% of its kinetic energy on O (21% on O3 and 13% on O2), 26% on P and 22% on Mn; and the lowest mode of the waves that double the cell, at q = (1/2, 0, 0), is 54 cm⁻¹, moving the atoms mostly along b, with 41% of its kinetic energy on O (21% on O3), 35% on Mn and 20% on P. A mode can be low because its atoms are heavy, so these shares needn't show which atom is held most loosely.", "At 300 K its phonons are strongly damped. Heat then also shifts their frequencies, which is left out, and can change the value by a third or more. The widths and the four-phonon share may be too high, and the conductivity too low, since the crystal has stiff bonds, with phonons up to 1160 cm⁻¹, and where such bonds swing, as in a molecular ion, this method can overstate four-phonon scattering.", "A separate calculation of its harmonic spectrum, by frozen waves, found no imaginary mode at its own wavevectors."]}, "run_times": {"this_property": ["Drawing of randomly displaced supercells: 2 s on 4 vCPUs (AMD EPYC).", "r²SCAN+U single point, 54 runs (spin-polarised): from 10 s (112 atoms, 3 k-points) to 43 s (140 atoms, 4 k-points) on 16 vCPUs (AMD EPYC), summing to 23 min.", "PBEsol+U single point (28 atoms, 36 k-points, spin-polarised): 28 s on 4 vCPUs (AMD EPYC).", "PBEsol+U single point (28 atoms, 126 k-points, spin-polarised): 12 s on 16 vCPUs (AMD EPYC).", "PBEsol+U relaxation (28 atoms, 36 k-points, spin-polarised, 6 steps): 27 s on 16 vCPUs (AMD EPYC).", "PBEsol+U single point with band energies, 3 runs (28 atoms, 126 k-points, spin-polarised): from 14 s (bands at 14 k-points) to 49 s (bands at 73 k-points) on 16 vCPUs, summing to 97 s.", "PBEsol+U DFPT permittivity and Born charges with their ground state (28 atoms, 36 k-points, further k-points of its own for the field's response, spin-polarised): 46 s on 16 vCPUs (AMD EPYC).", "phono3py and FourPhonon, phonon Boltzmann transport with three-phonon scattering and randomly sampled four-phonon processes, after a fit of force constants to given forces (28 atoms, 189 three-phonon q-points): 4.5 min on 16 vCPUs (AMD EPYC).", "Together these used 8.2 vCPU-hours."]}}